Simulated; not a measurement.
{"formula": "BaNiSi", "space_group": "Cmce", "property": "band gap", "method": {"name": "HSE06, without phonons or spin–orbit coupling", "program": "dft", "known_error": "In our tests HSE06 closed several narrow gaps, of up to 0.3 eV, and an optical one of 0.75 eV. A zero can also be false where the real crystal has a lower symmetry."}, "structure": {"cell": {"a": 10.244, "b": 7.551, "c": 7.543}, "sites": [["Ba", "8d", 0.1899, 0, 0], ["Ni", "8f", 0, 0.1196, 0.3802], ["Si", "8f", 0, 0.1731, 0.6733]], "relaxed_in": "r²SCAN", "starting_structure": "a guess, made by putting other elements into another crystal's structure, and relaxing or resizing it with learned potentials"}, "values": {"band_gap_eV": 0.0}, "ground_state": {"method": "r²SCAN", "program": "dft", "energy_above_hull_meV_per_atom": 7, "band_gap_eV": 0.0, "magnetic_order": "none"}, "notes_on_the_results": {"notes": ["The remaining notes are on the crystal's structure and ground state.", "The crystal lies 7 meV per atom above another structure of this formula, one from our own calculations in space group C2/m."]}, "run_times": {"this_property": ["HSE06 single point with band energies (12 atoms, 64 k-points, bands at 9 k-points): 4.7 min on 16 vCPUs (AMD EPYC)."]}}